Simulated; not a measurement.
{"formula": "Cu2HgSiTe4", "space_group": "I-42m", "property": "Seebeck coefficient against doping and temperature", "of": {"carriers": "holes"}, "method": {"name": "Boltzmann equation at a constant relaxation time, on r²SCAN's bands with spin–orbit coupling and without rVV10", "program": "The DFT code and BoltzTraP2 26.3.1", "known_error": "In our tests on 18 doped crystals with gaps under 1 eV in r²SCAN, it missed 76 measured coefficients by 24 μV/K in the median, and nine in ten by under 100."}, "notes": ["BoltzTraP2 interpolated the bands from 187 k-points that symmetry leaves distinct, and misses further points near the edges by about 1 meV.", "The undoped values hang on the gap, and the coefficient above all on the assumption that electrons and holes have the same relaxation time.", "Each mass is that of one parabolic band with as many holes and the same conductivity or Seebeck coefficient. Those are of the holes alone, and count the undoped crystal's own among them.", "The values without an axis are for grains of all orientations side by side.", "While one sign of carrier conducts, the coefficient depends on how the relaxation time changes with energy, and not on its length. The second set of values has scattering in proportion to the density of states, which in doped crystals missed measurements by more, nearly always falling short, and sometimes had the wrong sign.", "Doping only moves the Fermi level in the static crystal's bands, which is crude at 10²¹ per cm³. Phonon drag and polarons are left out, and whether the crystal can be so doped or so heated isn't calculated.", "The remaining notes are on the crystal's structure and ground state.", "The ground state's two gaps alone don't show whether spin–orbit coupling has inverted the bands.", "r²SCAN+rVV10 puts Cu's and Ag's filled d levels too high, so such a compound's gap is typically 0.6 to 1.1 eV too narrow, and can close.", "With spin–orbit coupling a gap in r²SCAN+rVV10 is usually too narrow, unless the bands are inverted, so it needn't be nearer the real one than the gap without."], "caution": "Some of these results are doubtful; see the notes after them.", "values": {"net_doping_per_cm3": [1e+18, 1e+19, 1e+20, 1e+21], "seebeck_coefficient_microvolt_per_K": {"300 K": [256, 236, 89, 34], "600 K": [-81, 137, 161, 70], "900 K": [-84, -20, 192, 101]}, "seebeck_coefficient_with_scattering_by_density_of_states_microvolt_per_K": {"300 K": [20, 174, 45, 4], "600 K": [-173, -64, 86, 8], "900 K": [-141, -131, 49, 17]}, "seebeck_coefficient_by_axis_microvolt_per_K": {"a": {"300 K": [226, 237, 89, 36], "600 K": [-113, 107, 161, 73], "900 K": [-111, -53, 187, 106]}, "c": {"300 K": [315, 236, 89, 31], "600 K": [11, 201, 160, 63], "900 K": [1, 70, 200, 93]}}, "conductivity_over_relaxation_time_1e18_per_ohm_m_s": {"300 K": [0.088, 0.66, 5.9, 41], "600 K": [0.86, 0.93, 5.5, 40], "900 K": [2.7, 2.5, 5.3, 38]}, "conductivity_over_relaxation_time_by_axis_1e18_per_ohm_m_s": {"a": {"300 K": [0.087, 0.63, 5.7, 41], "600 K": [0.96, 0.95, 5.3, 40], "900 K": [3.0, 2.7, 5.2, 38]}, "c": {"300 K": [0.088, 0.71, 6.3, 42], "600 K": [0.67, 0.88, 5.8, 40], "900 K": [2.0, 2.0, 5.5, 38]}}, "undoped_seebeck_coefficient_microvolt_per_K": {"300 K": -151, "600 K": -107, "900 K": -90}, "undoped_seebeck_coefficient_with_scattering_by_density_of_states_microvolt_per_K": {"300 K": -276, "600 K": -178, "900 K": -142}, "undoped_seebeck_coefficient_by_axis_microvolt_per_K": {"a": {"300 K": -190, "600 K": -136, "900 K": -117}, "c": {"300 K": -36, "600 K": -20, "900 K": -6}}, "undoped_conductivity_over_relaxation_time_1e18_per_ohm_m_s": {"300 K": 0.073, "600 K": 0.9, "900 K": 2.7}, "undoped_conductivity_over_relaxation_time_by_axis_1e18_per_ohm_m_s": {"a": {"300 K": 0.081, "600 K": 1.0, "900 K": 3.1}, "c": {"300 K": 0.056, "600 K": 0.67, "900 K": 2.0}}, "undoped_carriers_of_each_sign_per_cm3": {"300 K": 3.1e+17, "600 K": 4.2e+18, "900 K": 1.4e+19}, "fermi_level_below_the_valence_band_top_eV": {"300 K": [-0.06, 0.01, 0.12, 0.39], "600 K": [-0.1, -0.05, 0.09, 0.38], "900 K": [-0.12, -0.1, 0.05, 0.35]}, "conductivity_mass_in_electron_masses": {"300 K": [0.43, 0.43, 0.48, 0.69], "600 K": [0.48, 0.48, 0.51, 0.7], "900 K": [0.54, 0.54, 0.56, 0.74]}, "seebeck_mass_in_electron_masses": {"300 K": [0.61, 0.62, 0.68, 1.2], "600 K": [0.68, 0.69, 0.75, 1.2], "900 K": [0.8, 0.8, 0.85, 1.2]}, "highest_power_factor_over_relaxation_time_1e10_W_per_m_K2_s": {"300 K": 4.9, "600 K": 19, "900 K": 39}, "doping_at_that_power_factor_per_cm3": {"300 K": 1e+21, "600 K": 1e+21, "900 K": 1e+21}, "seebeck_coefficient_at_that_power_factor_microvolt_per_K": {"300 K": 34, "600 K": 70, "900 K": 101}, "with_a_coefficient_of_at_least_100_microvolt_per_K": {"highest_power_factor_over_relaxation_time_1e10_W_per_m_K2_s": {"300 K": 4.9, "600 K": 17}, "doping_at_that_power_factor_per_cm3": {"300 K": 5e+19, "600 K": 3e+20}, "seebeck_coefficient_at_that_power_factor_microvolt_per_K": {"300 K": 125, "600 K": 101}}, "gap_of_these_bands_eV": 0.15}, "structure": {"cell": {"a": 6.117, "c": 11.78}, "sites": [["Cu", "4d", 0, 0.5, 0.25], ["Hg", "2a", 0, 0, 0], ["Si", "2b", 0, 0, 0.5], ["Te", "8i", 0.2295, 0.2295, 0.3646]], "relaxed_in": "r²SCAN+rVV10", "starting_structure": "a calculated one from the Materials Project"}, "ground_state": {"method": "r²SCAN+rVV10", "program": "dft", "energy_above_hull_meV_per_atom": 0, "magnetic_order": "none"}, "notes_on_the_results": {"notes": ["The undoped crystal's own electrons and holes change the coefficient by 10 μV/K or more up to 10¹⁸ per cm³ at 300 K, up to 10¹⁹ at 600 K and up to 10²⁰ at 900 K, and the second set's often at heavier doping and lower temperature too. Those values, of which some even have their sign reversed, hang on the gap, and on giving electrons and holes the same relaxation time. r²SCAN usually makes a gap too narrow. HSE06 gives these bands a gap of 0.65 eV.", "The bands have a gap of 0.15 eV, against a gap of 0.31 eV without spin–orbit coupling.", "Within 0.3 eV of their top, the valence bands have maxima at Γ (one valley, shared by 2 bands).", "The highest power factor is sought among the dopings of 10¹⁷ to 10²¹ per cm³ that give the coefficient the carriers' own sign, and leave the Fermi level within 0.5 eV of the gap. At 300, 600 and 900 K it is still rising at one of those limits. At 300 and 600 K its coefficient is under 100 μV/K in size, so the carriers' own conduction of heat would leave a poor thermoelectric."]}, "run_times": {"this_property": ["r²SCAN single point, 2 runs (8 atoms): 4 s (75 k-points) and 18 s (200 k-points) on 4 vCPUs (AMD EPYC).", "r²SCAN single point with band energies, 3 runs (8 atoms, 5×5×5 k-mesh): from 13 s (bands at 3 k-points) to 21 s (bands at 7 k-points) on 4 vCPUs, summing to 51 s.", "r²SCAN+SOC single point with band energies, 4 runs (8 atoms, 5×5×5 k-mesh): from 27 s (bands at 27 k-points) to 62 s (bands at 77 k-points) on 16 vCPUs (AMD EPYC), summing to 3.0 min.", "BoltzTraP2, band interpolation and Boltzmann transport (8 atoms, 12 bands, 187 irreducible k-points): 10 s on 4 vCPUs (AMD EPYC).", "BoltzTraP2, band interpolation and search for valleys (8 atoms, 12 bands, 187 irreducible k-points): 8 s on 4 vCPUs (AMD EPYC).", "Together these used 54 vCPU-minutes."]}}